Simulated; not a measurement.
{"formula": "Ca2Pt6GeP", "space_group": "Pmmn", "property": "relaxed structure and formation energy", "method": {"name": "r²SCAN", "program": "our DFT code", "known_error": "On alloys and other crystals with few anions or none in our tests, it missed measured formation enthalpies by 0.05 eV per atom and volumes by 1.5% on average. Its competing phases and elements may have used any of our builds. Put on one zero, their energies agreed within 0.13 meV per atom in nine of ten, but about one magnetic run in fifty ended in another state."}, "notes": ["A learned potential took the relaxation's first steps, and DFT finished it. No distortion of lower symmetry was looked for, except any that an order of spins or orbitals brings, so the crystal may be unstable against one.", "The values with spin–orbit coupling rest on a further run, with no atom moved. All the others leave it out. In our tests on six compounds, our DFT code and VASP differed by 0.01 eV per atom on average in the coupling's effect on the formation energy.", "The hull is built from a list of measured and predicted phases of these elements, in the same method. Most of those were relaxed by a learned potential and then loosely by DFT, which in a few left the potential's cell as it was.", "In our tests the cohesive energies of 22 transition metals missed by 0.4 eV per atom on average, and a compound carries its elements' errors in proportion.", "The states at the Fermi level are averaged over about 0.1 eV.", "A label such as Pt1 counts that element's sites, in the structure's order.", "Our list of phases has no other structure of this formula, so none was compared."], "structure": {"origin_choice": 2, "cell": {"a": 5.558, "b": 8.513, "c": 8.039}, "sites": [["Ca", "4e", 0.25, 0.5142, 0.2235], ["Pt", "4e", 0.25, 0.5029, 0.6186], ["Pt", "4f", 0.0019, 0.25, 0.5043], ["Pt", "4f", 0.0052, 0.25, 0.0287], ["Ge", "2a", 0.25, 0.25, 0.7729], ["P", "2b", 0.25, 0.75, 0.7477]], "relaxed_in": "r²SCAN", "before_relaxation": {"source": "a calculated one from the Alexandria database", "space_group": "Pmmn", "origin_choice": 2, "cell": {"a": 5.616, "b": 8.623, "c": 8.064}, "sites": [["Ca", "4e", 0.25, 0.5147, 0.2239], ["Pt", "4e", 0.25, 0.5027, 0.6197], ["Pt", "4f", 0.0022, 0.25, 0.5045], ["Pt", "4f", 0.0047, 0.25, 0.0301], ["Ge", "2a", 0.25, 0.25, 0.7743], ["P", "2b", 0.25, 0.75, 0.7454]]}}, "values": {"formation_energy_eV_per_atom": -0.842, "energy_above_hull_meV_per_atom": 60, "cohesive_energy_eV_per_atom": 5.39, "band_gap_eV": 0.0, "states_at_fermi_level_per_eV_per_atom": 0.45, "unenhanced_sommerfeld_coefficient_mJ_per_K2_per_mol_of_atoms": 1.05, "density_g_per_cm3": 11.82, "volume_Å3_per_atom": 19.02, "magnetic_order": "none", "formation_energy_with_spin_orbit_eV_per_atom": -0.801, "band_gap_with_spin_orbit_eV": 0.0, "states_at_fermi_level_with_spin_orbit_per_eV_per_atom": 0.45, "dimensions_of_bonding": 3, "is_polar": false, "nearest_neighbours_Å": {"Pt–P": 2.29, "Pt–Ge": 2.47, "Ca–Pt": 3.06}, "neighbours": {"Ca": "11 Pt at 3.06 to 3.47 Å and 2 Ge at 3.43 Å", "Pt1": "1 P at 2.35 Å, 1 Ge at 2.48 Å, 4 Pt (2 at 2.71 and 2 at 2.72 Å) and 3 Ca (2 at 3.06 and 1 at 3.18 Å)", "Pt2": "1 P at 2.46 Å, 1 Ge at 2.56 Å, 6 Pt at 2.71 to 2.80 Å and 4 Ca (2 at 3.28 and 2 at 3.47 Å)", "Pt3": "1 P at 2.29 Å, 1 Ge at 2.47 Å, 2 Pt at 2.72 and 2.84 Å and 4 Ca (2 at 3.06 and 2 at 3.19 Å)", "Ge": "6 Pt (2 at 2.47, 2 at 2.48 and 2 at 2.56 Å) and 4 Ca at 3.43 Å", "P": "6 Pt (2 at 2.29, 2 at 2.35 and 2 at 2.46 Å)"}, "lowest_mixture_of_other_formulas": [{"formula": "CaPt3Ge", "space_group": "P4mm", "share_of_atoms": 0.5, "formation_energy_eV_per_atom": -0.838, "structure_is_from": "our own calculations"}, {"formula": "CaPt3P", "space_group": "P4/nmm", "share_of_atoms": 0.5, "formation_energy_eV_per_atom": -0.967, "structure_is_by_analogy": true}], "energy_above_that_mixture_meV_per_atom": 60}, "notes_on_the_results": {"notes": ["The formation energy is relative to fcc Ca, fcc Pt, diamond Ge and black P (measured enthalpies usually start from red P or else from white P, which lies higher).", "No lower state came from starting with parallel spins."]}, "run_times": {"relaxation_and_ground_state": ["The learned potential PET-MAD, first guess at the structure, which DFT may not use (20 atoms): 16 s on 4 vCPUs (Intel Xeon).", "Our DFT code, r²SCAN single point, 2 runs (20 atoms): 22 s (24 k-points, spin-polarised) and 31 s (90 k-points, light settings) on 4 vCPUs (Intel Xeon).", "Our DFT code, r²SCAN single point, 3 runs (20 atoms): from 14 s (90 k-points, spin-polarised, light settings) to 32 s (250 k-points) on 16 vCPUs (Intel Xeon), summing to 66 s.", "Our DFT code, r²SCAN relaxation, 2 runs (20 atoms): 19 s (120 k-points, 6 steps) and 45 s (250 k-points, 5 steps) on 16 vCPUs (Intel Xeon).", "Our DFT code, r²SCAN single point with band energies (20 atoms, 128 k-points, bands at 135 k-points): 57 s on 16 vCPUs (Intel Xeon).", "Our DFT code, r²SCAN single point with density of states (20 atoms, 54 k-points, 432-point k-mesh for the density of states): 10 s on 16 vCPUs (AMD EPYC).", "Our DFT code, r²SCAN+SOC single point with density of states (20 atoms, 54 k-points, 432-point k-mesh for the density of states): 1.9 min on 16 vCPUs (Intel Xeon).", "Together these used 87 vCPU-minutes."]}}